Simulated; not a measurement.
{"formula": "TbIr4B4", "space_group": "P4_2/n", "property": "Mössbauer parameters", "of": {"nucleus": "193Ir"}, "method": {"name": "r²SCAN", "program": "our DFT code", "known_error": "These runs use's own PAW data, which differ from the ground state's."}, "notes": ["Spin–orbit coupling is left out, which can move the gradients at and beside Ir. In our tests it moved some heavy elements' by next to nothing, and Bi's in Bi₂Se₃ by over half.", "Where the asymmetry is near 1, the signs and Vzz's axis say little.", "The remaining notes are on the crystal's structure and ground state.", "Tb is calculated as trivalent, with its 4f electrons held in the core, so their moment and levels are left out. Its PAW file is pslibrary's, regenerated with an added f projector that was set by agreement with VASP.", "The ground state's values with spin–orbit coupling are our DFT code's without it, plus the changes that VASP finds in r²SCAN, since our DFT code can't add it with our PAW files that hold 4f electrons in the core."], "values": {"sites": {"Ir": {"isomer_shift_mm_per_s": 0.12, "quadrupole_splitting_mm_per_s": 2.0, "Vzz_1e21_V_per_m2": 11.7, "asymmetry": 0.85, "Vzz_axis": "at 57° to its shortest bond (to B)"}}}, "structure": {"origin_choice": 2, "cell": {"a": 7.604, "c": 3.962}, "sites": [["Tb", "2a", 0.25, 0.25, 0.25], ["Ir", "8g", 0.0895, 0.6408, 0.1381], ["B", "8g", 0.0273, 0.9072, 0.1399]], "relaxed_in": "r²SCAN", "starting_structure": "a calculated one from the Materials Project"}, "ground_state": {"method": "r²SCAN", "program": "our DFT code", "energy_above_hull_meV_per_atom": 0, "magnetic_order_without_4f_moments": "none"}, "notes_on_the_results": {"notes": ["The parameters are for atoms at rest. Velocities are for the γ ray of 73 keV. The splitting has the sign of eQVzz, for the ground level's tabulated quadrupole moment Q of +751 mb (Stone, IAEA, INDC(NDS)-0833, 2021).", "By Löwdin's projections in our DFT code, Ir's d orbitals hold 7.84 electrons, and dxy + dx²−y² − (dxz + dyz)/2 − dz² is −0.18, with z along the axis of Vzz. These counts move charge from anions to cations, so they compare only between sites with like neighbours, and to about 0.03 electron. A positive imbalance makes Vzz more positive, but uneven p orbitals, which aren't counted, often outweigh it.", "The isomer shift is against Ir metal, from the density at the nucleus by a straight line that is fitted to the measured shifts of 7 sites. So few sites make the known error itself unsure, and five of them are complex ions, which we calculated in salts of our own choice. Any hyperfine field from the 4f moments of Tb is left out."]}, "run_times": {"this_property": ["Our DFT code, r²SCAN single point with electric field gradients (18 atoms, 792 k-points): 56 s on 4 vCPUs (Intel Xeon).", "Our DFT code, r²SCAN single point with electric field gradients on a coarser k-mesh as a check (18 atoms, 400 k-points): 46 s on 4 vCPUs (Intel Xeon).", "Our DFT code, r²SCAN single point (18 atoms, 400 k-points): 14 s on 16 vCPUs (AMD EPYC).", "Together these used 11 vCPU-minutes."]}}